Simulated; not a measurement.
{"formula": "MoCr", "space_group": "Pm-3m", "property": "plasma frequency and Fermi velocity", "method": {"name": "r²SCAN", "program": "The DFT code and BoltzTraP2 26.3.1", "known_error": "In our tests on 28 metals, its plasma frequencies missed the measured ones by 13% in the median and were mostly too high, most of all in the magnets Fe and FeSn, at 1.7 and 2.6 times the measured."}, "notes": ["BoltzTraP2 interpolated the bands from 1632 irreducible k-points. The sums over the Fermi surface are at 300 K, without spin–orbit coupling. The plasma frequency is Drude's, unscreened. All electrons are taken to have one mean free path λ, which isn't calculated. Correlations that make electrons heavier are left out.", "These are the figures of the magnetic order that is given, and can change much with that order.", "The remaining notes are on the crystal's structure and ground state.", "r²SCAN puts the magnetic metals Cr, Fe and Co too low in energy beside many of their compounds, so one that has been made can seem unstable, most of all where that element is among its competing phases."], "caution": "The crystal's structure or ground state is in some doubt; see the notes after the results.", "values": {"plasma_frequency_eV": 6.48, "rms_fermi_velocity_1e5_m_per_s": 6.79, "resistivity_times_mean_free_path_1e-16_ohm_m2": 8.39, "spin_polarisation_of_current_percent": -24}, "structure": {"cell": {"a": 3.012}, "sites": [["Mo", "1a", 0, 0, 0], ["Cr", "1b", 0.5, 0.5, 0.5]], "relaxed_in": "r²SCAN", "starting_structure": "a calculated one from the Alexandria database"}, "ground_state": {"method": "r²SCAN", "program": "dft", "energy_above_hull_meV_per_atom": 177, "magnetic_order": "ferrimagnetic"}, "notes_on_the_results": {"notes": ["The mean plasma frequency is 4.01 eV for the majority spin and 5.09 eV for the minority spin, which add in squares. In these sums the two spins have 0.23 and 0.25 states per eV and atom, with root-mean-square velocities of 6.08 and 7.38 × 10⁵ m/s. With one relaxation time, the current's spin polarisation is 24%, in favour of the minority spin.", "The remaining notes are on the crystal's structure and ground state.", "Another structure of this formula, one from the Materials Project in space group Cmmm, lies 50 meV per atom below the crystal.", "DFT often gives a metal weak moments that the real one lacks, so this one's may not be real."]}, "run_times": {"this_property": ["r²SCAN single point with band energies, 7 runs (2 atoms, 8,788 k-points, spin-polarised): from 12 s (bands at 110 k-points) to 25 s (bands at 1,632 k-points) on 4 vCPUs (AMD EPYC), summing to 1.8 min.", "BoltzTraP2, band interpolation and Boltzmann transport, 4 runs (2 atoms): from 15 s (9 bands, 110 irreducible k-points) to 61 s (10 bands, 1,632 irreducible k-points) on 4 vCPUs (AMD EPYC), summing to 1.9 min.", "Together these used 15 vCPU-minutes."]}}